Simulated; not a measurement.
{"formula": "C10H8Br2Cl2CuN2", "space_group": "P2_1/c", "property": "magnetic ground state among collinear orders", "method": {"name": "r²SCAN+rVV10", "program": "dft", "known_error": "On insulators without a U in our tests, it told rightly whether a magnet has a net moment or is an antiferromagnet in 124 of 135, missed measured ordered moments by 0.4 μB on average, and gave an order to 9 of 22 that really have none. Its competing phases and elements may have used any of our builds. Put on one zero, their energies agreed within 0.13 meV per atom in nine of ten, but about one magnetic run in fifty ended in another state."}, "notes": ["The moments are spins alone, and a site's is that within a sphere whose radius is about 0.4 of its atom's shortest bond.", "r²SCAN binds monovalent Cu in halides too weakly against divalent Cu and the metal, by 0.3 to 0.5 eV for each Cu atom in our tests against measurement. So it makes the real CuCl, CuBr and CuI unstable, and halides with less Cu too stable.", "Without a U, the gap in r²SCAN+rVV10 of a compound with moments on an open d shell can be several times too narrow."], "caution": "Some of these results are doubtful; see the notes after them.", "structure": {"cell": {"a": 3.791, "b": 13.774, "c": 11.903, "beta": 90.66}, "sites": [["N", "4e", 0.0038, 0.1395, 0.9556], ["H", "4e", 0.009, 0.0912, 0.3652], ["H", "4e", 0.2177, 0.6077, 0.6985], ["H", "4e", 0.2256, 0.1823, 0.1068], ["H", "4e", 0.232, 0.7188, 0.2617], ["Cu", "2a", 0, 0, 0], ["C", "4e", 0.0072, 0.1667, 0.3909], ["C", "4e", 0.12, 0.6658, 0.6457], ["C", "4e", 0.1277, 0.2074, 0.0261], ["C", "4e", 0.134, 0.1956, 0.4954], ["C", "4e", 0.1248, 0.7381, 0.1801], ["Br", "4e", 0.3088, 0.104, 0.6004], ["Cl", "4e", 0.361, 0.5358, 0.3514]], "relaxed_in": "r²SCAN+rVV10", "starting_structure": "a measured one from the Crystallography Open Database"}, "values": {"magnetic_order": "antiferromagnetic", "kind_of_order_is_decided_in_this_method": true, "net_moment_μB_per_formula_unit": 0.0, "site_moments_μB": {"N": [0.05, -0.05], "Cu": [0.6, -0.6], "Cl": [0.09, -0.09]}, "list_of_orders": [{"order": "the ground state's order (spins opposed in all of the Cu–Cu pairs at 3.79 Å and none at 9.10 Å)", "energy_meV_per_magnetic_atom": -3.5}, {"order": "spins opposed in all of the Cu–Cu pairs at 3.79 Å and all at 9.10 Å", "energy_meV_per_magnetic_atom": -3.5}, {"order": "spins opposed in all of the Cu–Cu pairs at 3.79 Å and half at 9.10 Å", "energy_meV_per_magnetic_atom": -3.5}, {"order": "parallel spins", "energy_meV_per_magnetic_atom": 0}]}, "ground_state": {"method": "r²SCAN+rVV10", "program": "dft", "energy_above_hull_meV_per_atom": 294}, "notes_on_the_results": {"notes": ["By their coarse meshes of k-points, the list's energies can be several meV off.", "Spins are opposed in all of the Cu–Cu pairs at 3.79 Å. The spins form alternating (100) layers, 3.8 Å apart.", "This is the lowest state found from seven collinear starts. The list's distances and energies, per Cu, are from rougher runs with fewer k-points, on the structure relaxed from parallel spins. With the full k-points, and relaxed only where that promised a gain, this state lies 3.5 meV per Cu below parallel spins. Relaxing this order promised next to no gain, so its structure is the one to which the parallel start relaxed. The list leaves out further states, from +0.1 up."]}}